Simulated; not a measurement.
{"series": "Core levels after a step on bare TiN(100): first MMe₃ dissociates at its bond to Me; and in this step the fragment gives Me to the face", "what_changes": "the central atom M", "about": "These values are gathered from the members' own records, and the series may have further members that aren't given here. A pair of members is compared in the methods that have both. The methods disagree on it if two put it in opposite orders, each by more than any stated margin, and it's otherwise too close to tell if one is within that margin. Signs are counted likewise. A percentage is null where the mean size is within the margin. Agreement between methods doesn't show that they're right.", "quantities": [{"quantity": "C 1s binding energy from the Fermi level, in eV", "methods_and_checks": ["Plane-wave PAW DFT in VASP 6.6.1, as the difference of total energies with and without a core hole, corrected on a surface for the hole's periodic images. Each functional takes the same structure, which r²SCAN+rVV10 in our DFT code relaxed, mostly from a learned potential's proposal. Each element's binding energies are tied to one measured line, so the functionals' agreement on their size shows little, and it's their changes between members that test them. The runs have a frozen core, and on our test molecules r²SCAN's 2p shifts of Al, Si, P and S were on average 6 to 7% larger than all-electron PySCF's, by up to 0.6 eV, and some metals' were off by as large a share or more. A small shift whose initial- and final-state parts nearly cancel can be off by a larger one. A member with unlike atoms of an element gives the sort that its note names. Unless the quantity names an element, that atom can be of another element from one member to the next, as the one that binds comes first. Outside metals each face has its own zero, its vacuum level, so a change of binding energy between faces includes that of their potentials, and spectra wouldn't show it as it stands. Members can differ in their site and coverage, and their own records have the known errors."], "members": [{"member": "Al", "note": "1s of C in CH3, bonded to 3 H, and to Ti of the surface; its own record has a doubt; its sort is unchecked against measurements", "r²SCAN": 282.87, "RPBE": 282.87, "PBEsol": 282.87}, {"member": "In", "note": "1s of C in CH3, bonded to 3 H, and to Ti of the surface; its own record has a doubt; its sort is unchecked against measurements", "r²SCAN": 283.12, "RPBE": 283.1, "PBEsol": 283.1}], "agreement": {"margin": 0.1, "all methods": {"on_each_member's_sign": {"agree": 2, "disagree": 0}, "on_each_pair's_order": {"agree": 1, "disagree": 0}}, "RPBE against r²SCAN": {"on_each_member's_sign": {"agree": 2, "disagree": 0}, "on_each_pair's_order": {"agree": 1, "disagree": 0}, "mean_difference": -0.01, "mean_absolute_difference_as_percent_of_the_mean_size": 0.0, "mean_absolute_difference_in_changes_between_members_as_percent_of_their_mean_size": 8.0}, "PBEsol against r²SCAN": {"on_each_member's_sign": {"agree": 2, "disagree": 0}, "on_each_pair's_order": {"agree": 1, "disagree": 0}, "mean_difference": -0.01, "mean_absolute_difference_as_percent_of_the_mean_size": 0.0, "mean_absolute_difference_in_changes_between_members_as_percent_of_their_mean_size": 8.0}}}, {"quantity": "shift from the substrate's own line, of a surface atom that the species has changed, in eV", "methods_and_checks": ["Plane-wave PAW DFT in VASP 6.6.1, as the difference of total energies with and without a core hole, corrected on a surface for the hole's periodic images. Each functional takes the same structure, which r²SCAN+rVV10 in our DFT code relaxed, mostly from a learned potential's proposal. Each element's binding energies are tied to one measured line, so the functionals' agreement on their size shows little, and it's their changes between members that test them. The runs have a frozen core, and on our test molecules r²SCAN's 2p shifts of Al, Si, P and S were on average 6 to 7% larger than all-electron PySCF's, by up to 0.6 eV, and some metals' were off by as large a share or more. A small shift whose initial- and final-state parts nearly cancel can be off by a larger one. A member with unlike atoms of an element gives the sort that its note names. Unless the quantity names an element, that atom can be of another element from one member to the next, as the one that binds comes first. Outside metals each face has its own zero, its vacuum level, so a change of binding energy between faces includes that of their potentials, and spectra wouldn't show it as it stands. Members can differ in their site and coverage, and their own records have the known errors."], "members": [{"member": "Al", "note": "2p3/2 of surface Ti bonded to 5 N, and to C of the species; its own record has a doubt; its sort is unchecked against measurements", "r²SCAN": 0.42, "RPBE": 0.3, "PBEsol": 0.26}, {"member": "In", "note": "2p3/2 of surface Ti bonded to 5 N, and to C of the species; its own record has a doubt; its sort is unchecked against measurements", "r²SCAN": 0.44, "RPBE": 0.32, "PBEsol": 0.29}], "agreement": {"margin": 0.1, "all methods": {"on_each_member's_sign": {"agree": 2, "disagree": 0}, "on_each_pair's_order": {"agree": 0, "disagree": 0, "too_close_to_tell": 1}}, "RPBE against r²SCAN": {"on_each_member's_sign": {"agree": 2, "disagree": 0}, "on_each_pair's_order": {"agree": 0, "disagree": 0, "too_close_to_tell": 1}, "mean_difference": -0.12, "mean_absolute_difference_as_percent_of_the_mean_size": 27.9, "mean_absolute_difference_in_changes_between_members_as_percent_of_their_mean_size": null}, "PBEsol against r²SCAN": {"on_each_member's_sign": {"agree": 2, "disagree": 0}, "on_each_pair's_order": {"agree": 0, "disagree": 0, "too_close_to_tell": 1}, "mean_difference": -0.155, "mean_absolute_difference_as_percent_of_the_mean_size": 36.0, "mean_absolute_difference_in_changes_between_members_as_percent_of_their_mean_size": null}}}]}